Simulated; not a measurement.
{"formula": "LaTaON2", "space_group": "P1", "property": "refractive index and optical absorption", "method": {"name": "r²SCAN by independent particles, moved to HSE06's gap, without excitons, local fields, phonons or spin–orbit coupling", "program": "dft", "known_error": "In our tests on 54 crystals with direct gaps over 1.2 eV, it missed the refractive index measured below the gap by 3% on average, while Abbe numbers were about a quarter too high, and absorption near the edge was often only half the measured."}, "notes": ["r²SCAN misplaces the f levels of La, so the transitions from or to them are unreliable.", "The onsets share the error of HSE06's gap. In our tests on 25 oxides of early transition metals to which it gave 2 to 4 eV, HSE06 missed the measured gap, mostly an edge of absorption, by 0.4 eV on average, and was usually too wide.", "The remaining notes are on the crystal's structure and ground state.", "The gap in r²SCAN is typically 20 to 30% too narrow, by our tests."], "caution": "The crystal's structure or ground state is in some doubt; see the notes after the results.", "structure": {"cell": {"a": 5.764, "b": 9.883, "c": 9.885, "alpha": 108.97, "beta": 90.03, "gamma": 90.04}, "sites": [["La", "1a", 0, 0, 0], ["La", "1a", 0.0024, 0.5029, 0.5033], ["La", "1a", 0.4836, 0.7467, 0.745], ["La", "1a", 0.4877, 0.2481, 0.2481], ["La", "1a", 0.4984, 0.4823, 0.9823], ["La", "1a", 0.5035, 0.9808, 0.4809], ["La", "1a", 0.9838, 0.234, 0.7333], ["La", "1a", 0.9869, 0.7385, 0.2375], ["Ta", "1a", 0.0036, 0.3776, 0.1215], ["Ta", "1a", 0.0071, 0.1151, 0.3694], ["Ta", "1a", 0.0065, 0.8656, 0.6061], ["Ta", "1a", 0.474, 0.1131, 0.872], ["Ta", "1a", 0.5042, 0.3621, 0.6047], ["Ta", "1a", 0.5064, 0.611, 0.3667], ["Ta", "1a", 0.5059, 0.8756, 0.1174], ["Ta", "1a", 0.9737, 0.612, 0.872], ["O", "1a", 0.2195, 0.7739, 0.9666], ["O", "1a", 0.252, 0.5351, 0.7283], ["O", "1a", 0.4013, 0.7437, 0.2345], ["O", "1a", 0.4048, 0.2597, 0.7489], ["O", "1a", 0.7157, 0.0161, 0.7074], ["O", "1a", 0.7541, 0.2535, 0.9483], ["O", "1a", 0.9011, 0.2314, 0.2217], ["O", "1a", 0.9049, 0.747, 0.7366], ["N", "1a", 0.057, 0.9985, 0.4926], ["N", "1a", 0.0614, 0.4971, 0.9909], ["N", "1a", 0.2098, 0.2773, 0.4809], ["N", "1a", 0.2102, 0.4823, 0.2694], ["N", "1a", 0.2207, 0.9862, 0.7662], ["N", "1a", 0.2442, 0.0184, 0.2228], ["N", "1a", 0.2471, 0.7348, 0.5146], ["N", "1a", 0.2566, 0.2334, 0.0173], ["N", "1a", 0.5562, 0.4927, 0.4879], ["N", "1a", 0.5625, 0.9901, 0.9827], ["N", "1a", 0.7102, 0.4984, 0.205], ["N", "1a", 0.7115, 0.2157, 0.4969], ["N", "1a", 0.7217, 0.7154, 0.9996], ["N", "1a", 0.7447, 0.7587, 0.461], ["N", "1a", 0.7445, 0.965, 0.2507], ["N", "1a", 0.7568, 0.4678, 0.7479]], "relaxed_in": "r²SCAN", "starting_structure": "a calculated one from the Open Quantum Materials Database"}, "values": {"refractive_index_at_long_wavelengths": 2.79, "electronic_permittivity": 7.78, "refractive_index_at_589_nm": 3.05, "refractive_index_at_589_nm_by_polarisation": {"at 46° from c": 2.95, "at 37° from a": 3.09, "at 53° from b": 3.12}, "birefringence_at_long_wavelengths": 0.114, "birefringence_at_589_nm": 0.168, "abbe_number": null, "onset_of_direct_absorption_at_1_per_μm_eV": 2.58, "onset_above_band_gap_eV": 0.31, "onset_of_direct_absorption_at_10_per_μm_eV": 2.81, "direct_absorption_at_589_nm_per_μm": 0, "efficiency_of_an_ideal_solar_cell_0.5_μm_thick_by_direct_absorption_percent": 10.6}, "ground_state": {"method": "r²SCAN", "program": "dft", "energy_above_hull_meV_per_atom": 0, "magnetic_order": "none"}, "notes_on_the_results": {"notes": ["Every transition is moved up by 0.59 eV, which makes the least direct gap 2.27 eV, as in HSE06. That is also its band gap.", "The transition across r²SCAN's least direct gap, at Γ, is weak: its Kane energy 2|p|²/m is 0.03 eV, as a mean over polarisations. The first transition at that point whose mean Kane energy is 1 eV or more lies 0.52 eV higher.", "Direct absorption that is under 1 per μm, but can still matter in a thick piece, begins at the least direct gap of 2.27 eV.", "Some polarisation reaches 1 per μm at 2.53 eV, and at 2.68 eV all of them do, a spread of 0.14 eV. The first polarisation lies at 54° from b and the last at 8° from a, 84° apart.", "Up to 9 eV, the mean ε₂, smoothed by 0.1 eV, has a peak of 8.2 at 5.2 eV.", "The mean index rises by 0.3582 from 656 to 486 nm, for an Abbe number of 5.7, which doesn't count, since the crystal absorbs at or near those wavelengths.", "Sunlight (AM1.5G) offers 9.4 mA/cm² above the band gap of 2.27 eV, of which a film 500 nm thick on a mirror, with no reflection at its front, absorbs 5.9. With only the radiative loss of a perfect absorber with that gap, a film's efficiency would be 10.6%.", "The remaining notes are on the crystal's structure and ground state.", "Learned potentials relaxed some other structures of this formula and put them higher, and DFT didn't calculate them, so one may still be lower."]}, "run_times": {"this_property": ["HSE06 single point with band energies (40 atoms, 16 k-points, bands at 2 k-points): 1.7 min on 32 vCPUs (Intel Xeon).", "r²SCAN single point with independent-particle optics (40 atoms, 36 k-points, 18-point k-mesh for the optics, 412 bands, k·p interpolation between the k-points): 2.8 min on 16 vCPUs (Intel Xeon).", "r²SCAN single point with independent-particle optics (40 atoms, 36 k-points, 1 k-point for the optics, 192 empty bands): 56 s on 16 vCPUs (AMD EPYC).", "Together these used 1.9 vCPU-hours."]}}